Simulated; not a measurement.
{"formula": "Fe3O4", "space_group": "Imma", "property": "surface energy and work function", "of": {"face": "(1 0 1)", "termination": "half a plane of Fe, with Fe at 0.60 Å and 4 O at 1.23 Å beneath it as cut"}, "method": {"name": "r²SCAN on a slab", "program": "dft", "known_error": "In our r²SCAN tests on four faces of Fe and Ni, work functions were 0.25 to 1.0 eV too low, and Fe's mean surface energy matched measurement; other magnets' are untested."}, "notes": ["The slab was started in the crystal's magnetic order, and no other was tried at the face.", "The surface stress is rough: in our test on one face of a metal, it went from 0.8 to 1.9 N/m with the mesh and the thickness.", "The moments are sizes, for each element's outermost atoms, however deep those lie. Each is within a sphere whose radius is about 0.4 of its atom's shortest bond, so a change in that bond at the face changes the value by that alone.", "The cut leaves half of one plane on each side, and a face that ends in a whole plane can have very different values.", "The cut breaks 16.4 Fe–O (1.88 to 2.05 Å) bonds per nm², for the two new faces together.", "The slab's atoms weren't shaken in DFT, so any distortion that orders the orbitals at the face may have been missed. In our tests with a U on six faces whose ions have a choice of orbitals, shaking lowered two surface energies, by 12 and 23%.", "The slab is bare and stoichiometric. A learned potential (PET-OMat) chose its cut and starting positions, from which r²SCAN relaxed it, with its middle held. A reconstruction may have been missed, and no other thickness was tried.", "The remaining notes are on the crystal's structure and ground state.", "Without a U, r²SCAN can turn an insulating oxide or halide with moments into a metal.", "r²SCAN can give a metal moments that are too large, or that the real one lacks, and can choose the wrong order."], "caution": "Some of these results are doubtful; see the notes after them.", "structure": {"cell": {"a": 5.858, "b": 5.96, "c": 8.372}, "sites": [["Fe", "4a", 0, 0, 0], ["Fe", "4c", 0.25, 0.25, 0.25], ["Fe", "4e", 0, 0.25, 0.6255], ["O", "8h", 0, 0.0092, 0.2479], ["O", "8i", 0.238, 0.25, 1.0051]], "relaxed_in": "r²SCAN", "starting_structure": "a calculated one from the Materials Project", "slab": {"atoms": 84, "thickness_A": 14.4, "surface_cell": {"a": 5.96, "b": 10.22, "gamma": 90.0}}}, "values": {"surface_energy_J_per_m2": 1.33, "work_function_eV": 4.23, "tensile_surface_stress_averaged_over_directions_N_per_m": -2.3, "outer_atoms_move_out_from_slab_middle_A": {"Fe": -0.28}, "moment_within_spheres_of_topmost_atoms_μB": {"Fe": 3.12}, "their_moment_within_spheres_in_the_crystal_μB": {"Fe": 3.61}}, "measured": ["Measured on Fe3O4 (magnetite, Fd-3m): work function 5.2 eV (approximate value).", "Measured on Fe3O4 (magnetite): work function 4.05 eV (single crystal, 4.2 K, photothreshold, cleaved natural crystal, below Verwey transition, photoemission threshold)."], "ground_state": {"method": "r²SCAN", "program": "dft", "energy_above_hull_meV_per_atom": 0, "magnetic_order": "ferrimagnetic"}, "notes_on_the_results": {"notes": ["In r²SCAN+U (U = 2.5 eV on Fe) the crystal has a gap of 0.46 eV. Here it's relaxed and cut without the U, since our slabs can't be started from the orbitals that it fills with one. The slab's d or f electrons may still have settled in other orbitals than the crystal's, which isn't checked directly.", "Another cut of this face gives 1.36 J/m², as the mean of its two sides."]}, "run_times": {"this_property": ["The learned potential PET-OMat, first guess at the structure, which DFT may not use (14 atoms): 9 s on 4 vCPUs (AMD EPYC).", "The learned potential PET-OMat, screening and relaxations of candidate slabs, 3 runs (at most 96 atoms): from 2.5 min (1 face) to 4.3 min (12 faces) on 16 vCPUs, summing to 9.9 min.", "r²SCAN relaxation in a fixed cell, 6 runs (spin-polarised, cell with vacuum): from 25 min (42 atoms, 49 k-points, 6 steps) to 3.1 h (84 atoms, 28 k-points, 8 steps) on 16 vCPUs, summing to 9.8 h.", "r²SCAN single point, 8 runs (spin-polarised): from 3.0 min (14 atoms, 1,600 k-points) to 2.4 h (84 atoms, 49 k-points, cell with vacuum) on 16 vCPUs, summing to 3.8 h.", "r²SCAN single point, 4 runs (spin-polarised): from 4.3 min (28 atoms, 840 k-points) to 68 min (84 atoms, 60 k-points, cell with vacuum) on 32 vCPUs, summing to 96 min.", "Together these used 272 vCPU-hours.", "These runs were for 6 cuts of its faces together."]}}